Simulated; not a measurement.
{"formula": "Fe2PdPt8", "space_group": "C2/m", "property": "electric field gradients and quadrupole couplings", "method": {"name": "r²SCAN", "program": "our DFT code", "known_error": "These runs use our DFT code's usual PAW data, as the ground state did."}, "notes": ["The gradients are for atoms at rest. Vzz is the tensor's principal value of largest size. A coupling is the size of eQVzz/h, for the isotope's tabulated quadrupole moment Q (Stone, IAEA, INDC(NDS)-0833, 2021). A site's number counts its element's sites in the structure's order.", "Spin–orbit coupling is left out, which can move the gradients at and beside Pt. In our tests it moved some heavy elements' by next to nothing, and Bi's in Bi₂Se₃ by over half.", "The gradients are those of the magnetic state, whose order, uneven filling of the orbitals or slight distortion can give a site a gradient or an asymmetry that the structure's symmetry forbids. Where it makes a site's atoms differ, the largest is given. An NQR line leaves out the hyperfine field of that order, which would split it.", "The remaining notes are on the crystal's structure and ground state.", "r²SCAN puts the magnetic metals Cr, Fe and Co too low in energy beside many of their compounds, so one that has been made can seem unstable, most of all where that element is among its competing phases.", "r²SCAN can give a metal moments that are too large, or that the real one lacks, and can choose the wrong order."], "caution": "Some of these results are doubtful; see the notes after them.", "values": {"sites": {"Fe": {"Vzz_1e21_V_per_m2": -1.5, "asymmetry": 0.5}, "Pd": {"Vzz_1e21_V_per_m2": 1.42, "asymmetry": 0.53, "isotope": "105Pd", "quadrupole_coupling_size_MHz": 22.7, "highest_NQR_line_MHz": 6.5}, "Pt1": {"Vzz_1e21_V_per_m2": 5.0, "asymmetry": 0.2, "Vzz_axis": "at 51° to its shortest bond (to Fe)"}, "Pt2": {"Vzz_1e21_V_per_m2": 2.19, "asymmetry": 0.22, "Vzz_axis": "along b"}, "Pt3": {"Vzz_1e21_V_per_m2": 4.65, "asymmetry": 0.96, "Vzz_axis": "at 52° to its shortest bond (to Fe)"}, "Pt4": {"Vzz_1e21_V_per_m2": 1.33, "asymmetry": 0.53, "Vzz_axis": "towards a neighbouring Pt"}}}, "structure": {"cell": {"a": 14.015, "b": 3.894, "c": 6.228, "beta": 106.2}, "sites": [["Fe", "4i", 0.2739, 0, 0.3509], ["Pd", "2a", 0, 0, 0], ["Pt", "4i", 0.0991, 0, 0.462], ["Pt", "4i", 0.1822, 0, 0.9149], ["Pt", "4i", 0.3555, 0, 0.7945], ["Pt", "4i", 0.4521, 0, 0.2736]], "relaxed_in": "r²SCAN", "starting_structure": "a calculated one from the Alexandria database"}, "ground_state": {"method": "r²SCAN", "program": "our DFT code", "energy_above_hull_meV_per_atom": 31, "magnetic_order": "ferromagnetic"}, "notes_on_the_results": {"notes": ["At Pt4, a coarser mesh of k-points changes the gradient by 5%.", "By Löwdin's projections in our DFT code, Pt1's d orbitals hold 9.01 electrons, and dxy + dx²−y² − (dxz + dyz)/2 − dz² is −0.07, with z along the axis of Vzz; Pt2's d orbitals hold 8.99 electrons, and dxy + dx²−y² − (dxz + dyz)/2 − dz² is +0.03, with z along the axis of Vzz; Pt3's d orbitals hold 9.02 electrons, and dxy + dx²−y² − (dxz + dyz)/2 − dz² is −0.04, with z along the axis of Vzz. These counts move charge from anions to cations, so they compare only between sites with like neighbours, and to about 0.03 electron. A positive imbalance makes Vzz more positive, but uneven p orbitals, which aren't counted, often outweigh it.", "The gradient at Pd, Pt1, Pt2, Pt3 and Pt4 is what is left of large parts that cancel. In our repeats of gradients over 0.3 × 10²¹ V/m² that passed our other checks, our DFT code's and VASP's sizes differed by over a quarter at 3 of 36 sites of Pd.", "At Fe and Pd, a coarser mesh of k-points may change the gradient by up to a quarter, or by 0.04 × 10²¹ V/m² where it is small.", "We haven't compared a gradient at Pt1, Pt2, Pt3 and Pt4 with measurement, so the known error doesn't cover it.", "Where the asymmetry is near 1, Vzz's sign and axis say little."]}, "run_times": {"this_property": ["Our DFT code, r²SCAN single point with electric field gradients (11 atoms, 1,250 k-points, spin-polarised): 1.9 min on 16 vCPUs (Intel Xeon).", "Our DFT code, r²SCAN single point with electric field gradients on a coarser k-mesh as a check (11 atoms, 600 k-points, spin-polarised): 65 s on 16 vCPUs (Intel Xeon).", "Our DFT code, r²SCAN single point (11 atoms, 588 k-points, spin-polarised): 1.9 min on 16 vCPUs (Intel Xeon).", "Together these used 78 vCPU-minutes."]}}